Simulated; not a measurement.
{"formula": "BaPt2Sb2", "space_group": "P4/nmm", "property": "band gap", "method": {"name": "HSE06, without phonons or spin–orbit coupling", "program": "dft", "known_error": "In our tests HSE06 closed several narrow gaps, of up to 0.3 eV, and an optical one of 0.75 eV. A zero can also be false where the real crystal has a lower symmetry."}, "values": {"band_gap_eV": 0.0, "band_gap_with_spin_orbit_eV": null}, "measured": ["Measured: band gap 0 eV (CaBe2Ge2 type, a metal, no gap)."], "structure": {"origin_choice": 2, "cell": {"a": 4.797, "c": 10.578}, "sites": [["Ba", "2c", 0.25, 0.25, 0.2446], ["Pt", "2a", 0.75, 0.25, 0], ["Pt", "2c", 0.25, 0.25, 0.6188], ["Sb", "2b", 0.75, 0.25, 0.5], ["Sb", "2c", 0.25, 0.25, 0.8772]], "relaxed_in": "r²SCAN", "starting_structure": "a guess, made by putting other elements into another crystal's structure, and relaxing or resizing it with learned potentials"}, "ground_state": {"method": "r²SCAN", "program": "dft", "energy_above_hull_meV_per_atom": 8, "band_gap_eV": 0.0, "band_gap_with_spin_orbit_eV": 0.0, "magnetic_order": "none"}, "notes_on_the_results": {"notes": ["HSE06 with spin–orbit coupling wasn't run, since so plain a metal would have no gap with it either.", "The remaining notes are on the crystal's structure and ground state.", "The crystal lies 8 meV per atom above another structure of this formula, one from our own calculations in space group C2/m."]}, "run_times": {"this_property": ["HSE06 single point with band energies (10 atoms, 64 k-points, bands at 6 k-points): 31 s on 16 vCPUs (AMD EPYC)."]}}